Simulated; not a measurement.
{"material": "W(110) on Ni₂Si(100) (Co₂Si structure)", "family": "metal films on silicides and a germanide", "design": {"metal": "W(110)", "substrate": "Ni2Si(100)"}, "interface": "W(110) on Ni₂Si(100) (Co₂Si structure)", "metal_structure": "bcc", "model": "A clean film on a clean face, at 0 K. It is strained to a common cell with at least six of its atoms to a layer, and never to a smaller one or a multiple of that, even where the two lattices match, so it usually meets the face at many different sites. The work of adhesion is the work to part them, or twice the metal's surface energy if that is less. The contact angle follows from it by the Young–Dupré equation.", "method": "r²SCAN+rVV10 with PAW at 450 eV, in the DFT code. The learned potential PET-MAD searched for the face's reconstruction and the film's placing, and DFT relaxed the lowest that it found, with the ceramic's lower half held and the film's outer layers rigid. There is no dipole correction. Each material's crystal and surface energy, and an insulator's band edges, were calculated once beforehand, and aren't among this design's timed runs.", "check_against_measurements": {"summary": "No measurement of wetting was found for these crystals, so the values are unchecked. On insulating oxides and halides, the same method's changes were 0.73 J/m² off, against 0.84 for predicting none.", "properties": {}}, "work_of_adhesion_J_per_m2": 4.54, "work_to_part_J_per_m2": 4.54, "work_to_part_before_sides_relax_J_per_m2": 4.95, "work_to_part_by_PET_MAD_J_per_m2": 3.81, "given_back_as_sides_relax_J_per_m2": {"film": 0.12, "ceramic": 0.3}, "contact_angle_degrees": 81, "metal_surface_energy_J_per_m2": 3.91, "ceramic_surface_energy_mean_of_both_faces_J_per_m2": 2.29, "first_layer_above_highest_ceramic_atom_angstrom": 1.8, "first_layer_to_nearest_ceramic_atom": {"W–Ni": {"least_angstrom": 2.36, "mean_angstrom": 2.56, "film_atoms": 11, "film_atoms_near_the_least": 8, "near_means_within_angstrom": 0.35}, "W–Si": {"least_angstrom": 2.52, "mean_angstrom": 2.76, "film_atoms": 11, "film_atoms_near_the_least": 8, "near_means_within_angstrom": 0.35}}, "in_the_top_angstrom_of_a_cell_of_the_bare_face": "2 Ni and 2 Si", "area_angstrom2": 77.5, "film_principal_strains": [0.0223, -0.0244], "angle_as_laid_between_film_shortest_in_plane_bond_and_face_shortest_repeat_degrees": 28.4, "k_mesh": [3, 3, 1], "crystals": ["Ni₂Si is indexed in Pnma, with a = 4.908 Å, b = 3.693 Å, c = 6.997 Å, as DFT relaxed it. It started from the Crystallography Open Database's entry 2310985, which PET-MAD relaxed first."], "structure_relaxed_by_PET_MAD": {"cell_angstrom": [[3.693, 6.997, 0.0], [-7.386, 6.997, 0.0], [0.0, 0.0, 28.593]], "elements": ["Ni", "Ni", "Ni", "Ni", "Ni", "Ni", "Si", "Si", "Si", "Si", "Si", "Si", "Ni", "Ni", "Ni", "Ni", "Ni", "Ni", "Ni", "Ni", "Ni", "Ni", "Ni", "Ni", "Si", "Si", "Si", "Si", "Si", "Si", "Ni", "Ni", "Ni", "Ni", "Ni", "Ni", "Ni", "Ni", "Ni", "Ni", "Ni", "Ni", "Si", "Si", "Si", "Si", "Si", "Si", "Ni", "Ni", "Ni", "Ni", "Ni", "Ni", "Ni", "Ni", "Ni", "Ni", "Ni", "Ni", "Si", "Si", "Si", "Si", "Si", "Si", "Ni", "Ni", "Ni", "Ni", "Ni", "Ni", "W", "W", "W", "W", "W", "W", "W", "W", "W", "W", "W", "W", "W", "W", "W", "W", "W", "W", "W", "W", "W", "W", "W", "W", "W", "W", "W", "W", "W", "W", "W", "W", "W", "W", "W", "W", "W", "W", "W", "W", "W", "W", "W", "W"], "positions_angstrom": [[-2.773, 9.152, 5.5], [0.921, 2.156, 5.5], [0.921, 9.152, 5.5], [-6.466, 6.636, 6.156], [0.921, 6.636, 6.156], [-2.772, 6.636, 6.156], [-2.772, 11.343, 6.143], [0.921, 4.346, 6.143], [-2.772, 4.346, 6.143], [-0.926, 7.923, 6.118], [-4.619, 7.923, 6.118], [-0.926, 0.926, 6.118], [-0.926, 10.128, 6.807], [-4.619, 10.128, 6.807], [-0.926, 3.131, 6.807], [-4.619, 5.539, 7.31], [2.768, 5.539, 7.31], [-0.926, 5.539, 7.31], [-2.772, 8.48, 7.817], [-6.465, 8.48, 7.817], [0.922, 8.48, 7.817], [-2.771, 10.957, 8.434], [0.922, 3.96, 8.434], [-2.771, 3.96, 8.434], [-6.465, 6.26, 8.528], [0.921, 6.26, 8.528], [-2.772, 6.26, 8.528], [-0.924, 9.693, 9.004], [-4.617, 9.693, 9.004], [-0.924, 2.696, 9.004], [-0.925, 7.434, 9.233], [-4.618, 7.434, 9.233], [2.768, 7.434, 9.233], [-4.616, 4.945, 9.813], [-4.616, 11.942, 9.813], [-0.923, 4.945, 9.813], [-2.778, 8.988, 10.346], [0.922, 1.994, 10.261], [0.932, 8.992, 10.316], [-6.478, 6.474, 10.895], [0.858, 6.55, 10.759], [-2.721, 6.527, 10.742], [-2.796, 11.218, 11.066], [0.933, 4.304, 11.073], [-2.744, 4.274, 10.983], [-0.957, 7.747, 11.568], [-4.604, 7.717, 11.454], [2.761, 7.772, 11.471], [-0.905, 10.046, 11.636], [-4.674, 10.007, 11.706], [-0.872, 3.068, 11.615], [-4.374, 5.569, 12.268], [2.489, 5.66, 12.312], [-0.953, 5.555, 12.324], [-2.92, 7.856, 12.941], [-6.421, 8.363, 12.692], [0.971, 7.965, 12.928], [-2.806, 10.345, 13.218], [1.004, 3.802, 13.342], [-2.73, 3.682, 13.166], [-2.783, 12.801, 13.227], [1.027, 5.988, 14.252], [-2.895, 5.776, 14.202], [-0.74, 9.277, 13.822], [-4.665, 9.342, 14.073], [-0.928, 2.432, 13.791], [-1.013, 7.155, 14.351], [-4.96, 7.032, 14.288], [3.084, 7.335, 14.28], [-4.787, 4.41, 14.365], [-4.317, 11.77, 14.508], [-0.915, 4.521, 14.568], [-1.09, 5.913, 16.514], [-1.404, 9.114, 16.32], [-3.797, 10.295, 16.413], [-6.182, 11.528, 16.412], [0.614, 10.992, 16.329], [-1.802, 12.307, 16.429], [-4.171, 13.42, 16.496], [0.927, 7.782, 16.275], [-3.381, 7.21, 16.37], [-2.101, 15.385, 16.325], [-4.465, 16.637, 16.388], [-0.941, 4.274, 18.648], [-1.251, 7.491, 18.636], [-3.611, 8.735, 18.608], [-5.976, 9.992, 18.614], [0.744, 9.376, 18.572], [-1.594, 10.664, 18.609], [-3.963, 11.894, 18.652], [-6.314, 13.19, 18.618], [0.411, 12.557, 18.601], [-1.934, 13.838, 18.612], [-4.298, 15.081, 18.628], [-1.101, 5.873, 20.858], [-1.436, 9.054, 20.858], [-3.787, 10.326, 20.858], [-6.137, 11.598, 20.858], [0.578, 10.962, 20.858], [-1.772, 12.234, 20.858], [-4.122, 13.506, 20.858], [0.914, 7.781, 20.858], [-3.451, 7.145, 20.858], [-2.108, 15.414, 20.858], [-4.458, 16.686, 20.858], [-0.933, 4.283, 23.093], [-1.268, 7.463, 23.093], [-3.619, 8.736, 23.093], [-5.969, 10.008, 23.093], [0.746, 9.372, 23.093], [-1.604, 10.644, 23.093], [-3.954, 11.916, 23.093], [-6.305, 13.188, 23.093], [0.41, 12.552, 23.093], [-1.94, 13.824, 23.093], [-4.29, 15.096, 23.093]]}, "structure_relaxed_by_DFT": {"cell_angstrom": [[3.693, 6.997, 0.0], [-7.386, 6.997, 0.0], [0.0, 0.0, 28.593]], "elements": ["Ni", "Ni", "Ni", "Ni", "Ni", "Ni", "Si", "Si", "Si", "Si", "Si", "Si", "Ni", "Ni", "Ni", "Ni", "Ni", "Ni", "Ni", "Ni", "Ni", "Ni", "Ni", "Ni", "Si", "Si", "Si", "Si", "Si", "Si", "Ni", "Ni", "Ni", "Ni", "Ni", "Ni", "Ni", "Ni", "Ni", "Ni", "Ni", "Ni", "Si", "Si", "Si", "Si", "Si", "Si", "Ni", "Ni", "Ni", "Ni", "Ni", "Ni", "Ni", "Ni", "Ni", "Ni", "Ni", "Ni", "Si", "Si", "Si", "Si", "Si", "Si", "Ni", "Ni", "Ni", "Ni", "Ni", "Ni", "W", "W", "W", "W", "W", "W", "W", "W", "W", "W", "W", "W", "W", "W", "W", "W", "W", "W", "W", "W", "W", "W", "W", "W", "W", "W", "W", "W", "W", "W", "W", "W", "W", "W", "W", "W", "W", "W", "W", "W", "W", "W", "W", "W"], "positions_angstrom": [[-2.773, 9.152, 5.5], [0.921, 2.156, 5.5], [0.921, 9.152, 5.5], [-6.466, 6.636, 6.156], [0.921, 6.636, 6.156], [-2.772, 6.636, 6.156], [-2.772, 11.343, 6.143], [0.921, 4.346, 6.143], [-2.772, 4.346, 6.143], [-0.926, 7.923, 6.118], [-4.619, 7.923, 6.118], [-0.926, 0.926, 6.118], [-0.926, 10.128, 6.807], [-4.619, 10.128, 6.807], [-0.926, 3.131, 6.807], [-4.619, 5.539, 7.31], [2.768, 5.539, 7.31], [-0.926, 5.539, 7.31], [-2.772, 8.48, 7.817], [-6.465, 8.48, 7.817], [0.922, 8.48, 7.817], [-2.771, 10.957, 8.434], [0.922, 3.96, 8.434], [-2.771, 3.96, 8.434], [-6.465, 6.26, 8.528], [0.921, 6.26, 8.528], [-2.772, 6.26, 8.528], [-0.924, 9.693, 9.004], [-4.617, 9.693, 9.004], [-0.924, 2.696, 9.004], [-0.925, 7.434, 9.233], [-4.618, 7.434, 9.233], [2.768, 7.434, 9.233], [-4.616, 4.945, 9.813], [-4.616, 11.942, 9.813], [-0.923, 4.945, 9.813], [-2.778, 9.147, 10.337], [0.966, 2.097, 10.298], [0.902, 9.08, 10.313], [-6.48, 6.57, 10.815], [0.896, 6.581, 10.753], [-2.755, 6.59, 10.749], [-2.774, 11.357, 11.329], [0.967, 4.358, 11.106], [-2.781, 4.344, 11.011], [-0.936, 7.789, 11.483], [-4.602, 7.819, 11.461], [2.755, 7.836, 11.452], [-0.938, 10.062, 11.767], [-4.586, 10.083, 11.828], [-0.883, 3.132, 11.581], [-4.561, 5.627, 12.158], [2.661, 5.702, 12.259], [-0.928, 5.639, 12.296], [-2.781, 8.204, 12.773], [-6.456, 8.357, 12.746], [0.908, 8.19, 12.794], [-2.737, 10.487, 13.586], [0.964, 3.89, 13.299], [-2.691, 3.816, 13.156], [-2.786, 12.998, 13.601], [0.926, 6.081, 14.161], [-2.756, 5.97, 14.008], [-0.627, 9.494, 14.003], [-4.73, 9.473, 14.096], [-0.9, 2.53, 13.751], [-0.993, 7.31, 14.262], [-4.691, 7.217, 14.073], [2.827, 7.418, 14.207], [-4.596, 4.73, 14.351], [-4.491, 11.87, 14.516], [-0.923, 4.604, 14.537], [-1.248, 5.975, 16.442], [-1.594, 9.11, 16.294], [-3.96, 10.325, 16.394], [-6.328, 11.571, 16.374], [0.487, 10.994, 16.274], [-2.024, 12.288, 16.347], [-4.322, 13.503, 16.426], [0.762, 7.853, 16.262], [-3.564, 7.208, 16.304], [-2.262, 15.391, 16.219], [-4.596, 16.665, 16.327], [-1.098, 4.316, 18.579], [-1.419, 7.524, 18.578], [-3.783, 8.758, 18.558], [-6.14, 10.022, 18.552], [0.587, 9.417, 18.524], [-1.758, 10.693, 18.546], [-4.127, 11.931, 18.592], [-6.468, 13.23, 18.565], [0.241, 12.583, 18.528], [-2.099, 13.868, 18.534], [-4.455, 15.125, 18.571], [-1.262, 5.909, 20.795], [-1.598, 9.09, 20.795], [-3.948, 10.362, 20.795], [-6.299, 11.634, 20.795], [0.416, 10.998, 20.795], [-1.934, 12.27, 20.795], [-4.284, 13.542, 20.795], [0.752, 7.818, 20.795], [-3.613, 7.182, 20.795], [-2.27, 15.45, 20.795], [-4.62, 16.722, 20.795], [-1.094, 4.319, 23.031], [-1.43, 7.5, 23.031], [-3.78, 8.772, 23.031], [-6.131, 10.044, 23.031], [0.584, 9.408, 23.031], [-1.766, 10.68, 23.031], [-4.116, 11.952, 23.031], [-6.466, 13.224, 23.031], [0.248, 12.588, 23.031], [-2.102, 13.86, 23.031], [-4.452, 15.132, 23.031]]}, "run_times": ["search of a film's placings with PET-MAD (116 atoms): 120 s on 16 vCPUs (AMD EPYC).", "r²SCAN+rVV10 relaxation of a slab, 5 runs (44 to 116 atoms): 21 to 672 s each on 16 vCPUs (AMD EPYC)."]}